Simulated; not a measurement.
{"material": "amorphous SiO₂/largely crystalline HfO₂ with an oxide layer of 75% Be and 25% Ti", "family": "dipole layers between amorphous silica and largely crystalline hafnia", "design": {"dopant": "Ti", "codopant": "Be", "share": 75}, "added_cations_1e14_per_cm2": {"Be": 5.44, "Ti": 1.81}, "method": "Learned potentials made this structure. NEP89 quenched the two films, and PET-MAD relaxed them, and then, with every mass set to 25 u, melted the middle of the stack at 5000 K, held it at 3200 K for 4.5 ps, cooled it to 1400 K in 9 ps and then to 100 K, and relaxed it. r²SCAN at 500 eV (PAW, Γ point, dipole correction) then relaxed it for up to 12 steps, towards 0.12 eV/Å. Atoms tagged 0 stayed where the potentials put them, and those tagged 2 moved as one body. The undoped stacks' and crystalline oxides' values were calculated beforehand in the DFT code, with the same PAW files. A threshold shift is the vacuum step of a blank, which is the same stack with a layer of HfO₂, less this stack's.", "check_against_measurements": "This method missed its check: for six elements, differences between mean shifts were 0.32 V off, where 0.25 was allowed and predicting no change gives 0.44. That supports a large change's direction, and not its size. The other quantities are unchecked. No measured shift was compared for Be. Measured with Ti alone, in other stacks: about +0.25 V for 1 nm of its oxide (Maeng et al., Applied Physics Letters 96, 082905, 2010).", "limits": "There is no silicon channel, gate metal or fixed charge, and the layer was put at the interface by hand. The potentials have no explicit long-range electrostatics. PET-MAD's energies favour large dipoles more than r²SCAN's do, so it probably exaggerates differences between layers. The slab's free faces can set its gap. The melt's height is fixed by an assumed volume for each oxide, which the added thickness mostly repeats.", "note": "This is one small glass. Its step scatters from glass to glass by 0.6 to 1.2 V, depending on the layer, so only the mean of many is a prediction. A state's shares are as the DFT code divides it among the atoms, and another division would give other shares.", "zero_of_the_shifts": "The blank only adds HfO₂ to HfO₂, which should shift nothing, yet its vacuum step lies 0.26 ± 0.05 V from that of the stack with no layer, for an unknown cause. So the zero of these shifts is unsure by about that much, and those from the blank were mostly more negative than the measured ones.", "threshold_shift_of_all_cells_V": {"mean": 0.125, "standard_error": 0.074, "cells": 128, "mean_from_the_stack_with_no_layer": 0.389}, "r2SCAN": {"vacuum_step_hafnia_less_silica_eV": -1.823, "slab_gap_eV": 3.317, "highest_filled_state_shares": {"Si": 0.03, "O": 0.95, "Hf": 0.01, "Be": 0.02, "Ti": 0.0}, "lowest_empty_state_shares": {"Si": 0.01, "O": 0.21, "Hf": 0.03, "Be": 0.01, "Ti": 0.75}, "threshold_shift_V": 0.35, "largest_force_left_eV_per_angstrom": 0.108, "dopants": {"Be": {"effective_coordination_number": 3.18, "oxygen_bond_angstrom": 1.578, "share_of_its_oxygens_on_Si": 0.56, "share_of_its_oxygens_on_Hf": 0.44}, "Ti": {"effective_coordination_number": 4.27, "oxygen_bond_angstrom": 1.878, "share_of_its_oxygens_on_Si": 0.5, "share_of_its_oxygens_on_Hf": 0.4}}, "Si_O_Si_bridges": 41, "oxygens_on_one_Si": 14, "O_O_bonds": 0}, "structure_from_the_learned_potentials": {"cell_angstrom": [10.5, 10.5, 28.0], "elements": "Si Si O O O O O Si O O Si O O O Si O O O Si O O Si Si O O O O Si O O O O Si O Si O Si O Si O O O O O Si O Si Si Si O O Si Si O O O O O O Si O O O O O Si O Si Si O Si O O O O Hf O Hf Hf Hf O O O O O O Hf Hf Hf O O O Hf Hf Hf O O O O O Hf O O O O Hf Hf O O Hf O Hf O O O Hf Hf O O O Hf Hf O O Hf O Hf Hf O Hf O Hf O O O O O O O O O O O O Be Be Be O Be O Ti O O O O O O Be Ti O O Be", "tags": "000111010100000011001001000110110001111011011111100000000101101100010110222122122112112112122112112122221111222212121212121111222122111111112222111111111111111111", "positions_angstrom": [[7.484, 8.54, 6.281], [7.099, 0.85, 6.269], [1.597, 6.34, 5.938], [5.841, 0.428, 12.173], [5.715, 4.19, 12.269], [8.479, 0.138, 11.56], [4.735, 9.194, 8.947], [0.567, 7.404, 11.874], [6.748, 2.186, 5.403], [0.735, 0.199, 11.232], [2.865, 2.581, 6.406], [6.34, 3.605, 7.513], [8.898, 7.745, 6.327], [1.711, 3.65, 5.969], [1.023, 4.974, 6.58], [5.766, 0.5, 7.169], [3.351, 4.89, 12.838], [8.201, 4.575, 12.083], [5.43, 6.338, 6.044], [4.28, 2.982, 5.766], [7.202, 2.404, 10.971], [6.027, 9.98, 8.419], [9.657, 0.68, 8.099], [9.946, 2.669, 11.559], [5.428, 6.012, 7.659], [2.886, 7.628, 7.895], [1.308, 4.886, 8.182], [4.172, 3.678, 12.11], [1.065, 6.443, 10.641], [9.919, 5.189, 6.388], [6.678, 0.246, 9.66], [9.117, 0.085, 16.736], [6.574, 5.019, 8.296], [10.076, 2.051, 8.894], [5.82, 3.424, 5.972], [1.54, 3.145, 10.142], [7.012, 0.782, 11.154], [3.927, 2.27, 12.793], [3.515, 5.434, 14.376], [6.456, 7.503, 5.615], [3.103, 1.076, 10.253], [9.907, 4.6, 9.785], [7.07, 8.876, 7.829], [1.718, 8.052, 12.838], [6.911, 3.961, 11.236], [6.627, 4.782, 9.877], [10.014, 3.488, 15.372], [2.323, 10.417, 11.071], [9.79, 9.997, 10.847], [3.097, 2.569, 8.005], [2.08, 8.963, 5.809], [1.762, 10.338, 6.64], [2.645, 7.499, 6.291], [8.332, 1.097, 7.289], [2.472, 10.2, 8.083], [7.482, 9.965, 5.469], [10.321, 6.966, 8.339], [2.515, 8.974, 10.303], [4.007, 6.961, 5.601], [0.448, 5.761, 9.29], [6.309, 7.469, 16.959], [2.395, 1.121, 5.885], [9.553, 10.044, 9.239], [3.99, 3.538, 10.458], [0.201, 0.15, 6.969], [9.241, 6.435, 7.218], [7.943, 5.784, 7.909], [10.437, 3.066, 10.101], [3.154, 8.936, 8.817], [10.005, 8.454, 11.262], [2.949, 2.592, 9.638], [5.884, 4.93, 5.317], [5.53, 4.084, 20.667], [5.532, 7.584, 20.66], [8.057, 0.591, 20.861], [10.467, 7.616, 18.57], [8.054, 7.589, 20.858], [4.273, 0.584, 22.244], [5.154, 0.613, 18.498], [9.523, 4.087, 22.256], [2.803, 7.581, 20.851], [3.144, 10.283, 12.507], [7.365, 7.139, 13.035], [0.282, 0.597, 20.663], [2.043, 4.452, 17.383], [2.525, 8.99, 15.007], [4.274, 4.082, 22.25], [7.883, 2.079, 17.172], [2.611, 9.283, 17.204], [5.563, 2.336, 22.624], [8.909, 7.541, 17.208], [0.279, 4.084, 20.673], [9.523, 7.587, 22.245], [8.026, 5.738, 17.336], [0.314, 4.206, 18.522], [3.124, 2.33, 22.679], [1.396, 9.308, 18.955], [9.453, 2.321, 18.39], [0.315, 9.339, 22.607], [6.58, 0.532, 17.099], [1.691, 9.335, 21.14], [0.281, 7.583, 20.662], [2.807, 0.587, 20.854], [3.124, 9.332, 22.665], [1.444, 6.007, 19.043], [10.471, 0.493, 18.485], [5.499, 4.026, 18.604], [9.446, 5.713, 18.819], [8.373, 5.842, 22.678], [9.526, 0.588, 22.248], [5.534, 0.594, 20.665], [1.687, 2.334, 21.153], [7.818, 5.963, 15.194], [5.563, 9.335, 22.612], [6.654, 2.261, 19.045], [6.939, 5.837, 21.149], [2.509, 2.205, 17.087], [8.055, 4.088, 20.87], [6.713, 5.827, 18.969], [3.125, 5.837, 22.676], [5.033, 7.458, 18.571], [6.942, 9.339, 21.148], [1.452, 2.338, 18.885], [10.223, 6.61, 13.045], [7.745, 9.2, 17.448], [6.917, 3.933, 17.093], [4.272, 7.582, 22.239], [1.687, 5.832, 21.152], [8.376, 9.338, 22.676], [6.481, 7.429, 14.815], [0.314, 5.839, 22.624], [6.939, 2.338, 21.155], [4.116, 9.34, 18.654], [1.297, 0.545, 17.003], [6.548, 9.283, 19.04], [4.165, 2.539, 18.316], [4.18, 5.535, 18.717], [1.091, 3.099, 15.598], [9.319, 9.341, 18.903], [8.874, 2.367, 15.478], [8.375, 2.337, 22.683], [5.563, 5.836, 22.616], [0.315, 2.334, 22.627], [2.804, 4.083, 20.867], [2.764, 5.864, 18.052], [2.619, 9.171, 13.45], [9.393, 3.595, 12.543], [9.725, 4.52, 16.661], [4.433, 0.884, 12.524], [9.751, 4.19, 13.937], [8.576, 5.913, 13.411], [0.953, 7.915, 16.786], [10.197, 8.931, 14.659], [7.584, 9.091, 15.304], [3.321, 7.335, 17.449], [3.576, 4.17, 15.419], [1.99, 5.95, 14.911], [2.05, 4.519, 15.792], [1.048, 7.82, 14.907], [4.686, 6.567, 14.514], [3.759, 0.568, 16.892], [9.059, 9.693, 15.316]]}, "structure_after_r2SCAN": {"cell_angstrom": [10.5, 10.5, 28.0], "elements": "Si Si O O O O O Si O O Si O O O Si O O O Si O O Si Si O O O O Si O O O O Si O Si O Si O Si O O O O O Si O Si Si Si O O Si Si O O O O O O Si O O O O O Si O Si Si O Si O O O O Hf O Hf Hf Hf O O O O O O Hf Hf Hf O O O Hf Hf Hf O O O O O Hf O O O O Hf Hf O O Hf O Hf O O O Hf Hf O O O Hf Hf O O Hf O Hf Hf O Hf O Hf O O O O O O O O O O O O Be Be Be O Be O Ti O O O O O O Be Ti O O Be", "tags": "000111010100000011001001000110110001111011011111100000000101101100010110222122122112112112122112112122221111222212121212121111222122111111112222111111111111111111", "positions_angstrom": [[7.484, 8.54, 6.281], [7.099, 0.85, 6.269], [1.597, 6.34, 5.938], [5.777, 0.348, 12.17], [5.634, 4.163, 12.279], [8.424, 0.1, 11.578], [4.735, 9.194, 8.947], [0.455, 7.353, 11.797], [6.748, 2.186, 5.403], [0.675, 0.116, 11.262], [2.865, 2.581, 6.406], [6.34, 3.605, 7.513], [8.898, 7.745, 6.327], [1.711, 3.65, 5.969], [1.023, 4.974, 6.58], [5.766, 0.5, 7.169], [3.179, 4.796, 12.673], [8.127, 4.52, 11.97], [5.43, 6.338, 6.044], [4.28, 2.982, 5.766], [7.098, 2.358, 10.99], [6.027, 9.98, 8.419], [9.657, 0.68, 8.099], [9.906, 2.607, 11.513], [5.428, 6.012, 7.659], [2.886, 7.628, 7.895], [1.308, 4.886, 8.182], [4.107, 3.603, 12.065], [1.039, 6.405, 10.617], [9.919, 5.189, 6.388], [6.671, 0.235, 9.659], [8.834, -0.113, 16.533], [6.574, 5.019, 8.296], [10.076, 2.051, 8.894], [5.82, 3.424, 5.972], [1.541, 3.148, 10.154], [6.954, 0.734, 11.168], [3.883, 2.201, 12.767], [3.279, 5.342, 14.213], [6.456, 7.503, 5.615], [3.027, 1.034, 10.26], [9.892, 4.582, 9.768], [7.07, 8.876, 7.829], [1.602, 7.999, 12.742], [6.796, 3.914, 11.205], [6.547, 4.771, 9.87], [9.811, 3.276, 15.183], [2.263, 10.365, 11.072], [9.722, 9.961, 10.841], [3.097, 2.569, 8.005], [2.08, 8.963, 5.809], [1.762, 10.338, 6.64], [2.645, 7.499, 6.291], [8.332, 1.097, 7.289], [2.472, 10.2, 8.083], [7.482, 9.965, 5.469], [10.321, 6.966, 8.339], [2.489, 8.942, 10.288], [4.007, 6.961, 5.601], [0.428, 5.739, 9.267], [6.038, 7.253, 16.73], [2.395, 1.121, 5.885], [9.519, 10.049, 9.235], [4.018, 3.442, 10.418], [0.201, 0.15, 6.969], [9.241, 6.435, 7.218], [7.943, 5.784, 7.909], [10.438, 3.057, 10.091], [3.154, 8.936, 8.817], [9.887, 8.391, 11.19], [2.922, 2.547, 9.625], [5.884, 4.93, 5.317], [5.206, 3.817, 20.442], [5.208, 7.317, 20.435], [7.733, 0.323, 20.636], [10.17, 7.362, 18.352], [7.73, 7.322, 20.633], [3.949, 0.317, 22.019], [4.88, 0.366, 18.274], [9.199, 3.819, 22.031], [2.479, 7.314, 20.626], [3.074, 10.215, 12.512], [7.216, 7.013, 12.856], [-0.042, 0.33, 20.438], [1.79, 4.194, 17.19], [2.306, 8.826, 14.917], [3.95, 3.815, 22.025], [7.613, 1.843, 16.908], [2.335, 9.036, 17.04], [5.239, 2.069, 22.399], [8.624, 7.288, 17.0], [-0.045, 3.817, 20.448], [9.199, 7.32, 22.02], [7.756, 5.483, 17.131], [0.033, 3.956, 18.308], [2.8, 2.063, 22.454], [1.08, 9.053, 18.754], [9.153, 2.084, 18.159], [-0.009, 9.072, 22.382], [6.303, 0.289, 16.878], [1.367, 9.068, 20.915], [-0.043, 7.316, 20.438], [2.483, 0.32, 20.629], [2.8, 9.065, 22.44], [1.152, 5.757, 18.822], [10.171, 0.249, 18.267], [5.209, 3.775, 18.369], [9.151, 5.45, 18.619], [8.049, 5.575, 22.453], [9.202, 0.321, 22.023], [5.21, 0.327, 20.44], [1.363, 2.067, 20.928], [7.579, 5.781, 14.997], [5.239, 9.068, 22.387], [6.363, 2.011, 18.811], [6.615, 5.57, 20.924], [2.223, 1.941, 16.895], [7.731, 3.82, 20.645], [6.419, 5.577, 18.739], [2.801, 5.57, 22.451], [4.753, 7.208, 18.348], [6.618, 9.072, 20.923], [1.149, 2.077, 18.677], [10.126, 6.552, 12.98], [7.469, 8.957, 17.235], [6.647, 3.692, 16.859], [3.948, 7.314, 22.014], [1.363, 5.564, 20.927], [8.052, 9.07, 22.451], [6.25, 7.258, 14.607], [-0.01, 5.572, 22.399], [6.615, 2.071, 20.93], [3.835, 9.092, 18.462], [1.016, 0.295, 16.805], [6.254, 9.017, 18.816], [3.879, 2.29, 18.102], [3.896, 5.28, 18.521], [0.887, 2.867, 15.388], [9.013, 9.097, 18.679], [8.662, 2.16, 15.235], [8.051, 2.07, 22.458], [5.239, 5.568, 22.391], [-0.009, 2.067, 22.402], [2.48, 3.816, 20.642], [2.485, 5.607, 17.861], [2.484, 9.086, 13.404], [9.294, 3.544, 12.438], [9.49, 4.28, 16.475], [4.367, 0.807, 12.508], [9.613, 4.112, 13.826], [8.444, 5.839, 13.291], [0.659, 7.681, 16.58], [9.976, 8.822, 14.483], [7.342, 8.902, 15.087], [3.034, 7.077, 17.26], [3.396, 4.08, 15.244], [1.746, 5.78, 14.748], [1.862, 4.319, 15.609], [0.792, 7.667, 14.716], [4.414, 6.512, 14.31], [3.481, 0.318, 16.703], [8.794, 9.537, 15.111]]}, "run_times": ["melt and quench of 2 cells with the learned potential PET-MAD, 64 runs (162 atoms): 3,351 to 7,059 s each on 4 vCPUs (AMD EPYC).", "r²SCAN relaxation, 128 runs (162 atoms): 124 to 1,234 s each on 16 vCPUs (AMD EPYC, Intel Xeon).", "HSE06 single point, 4 runs (162 atoms): 381 to 1,154 s each on 16 vCPUs (AMD EPYC, Intel Xeon)."]}